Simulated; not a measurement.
{"series": "Co in place of Si at the grain boundaries of WSi2 (C11b)", "what_changes": "the boundary", "about": "These values are gathered from the members' own records, and the series may have further members that aren't given here. A pair of members is compared in the methods that have both. The methods disagree on it if two put it in opposite orders, each by more than any stated margin, and it's otherwise too close to tell if one is within that margin. Signs are counted likewise. A percentage is null where the mean size is within the margin. Agreement between methods doesn't show that they're right.", "quantities": [{"quantity": "segregation energy, in eV: the guest's lowest form at the boundary less its lowest in the bulk, so negative where it's bound", "methods_and_checks": [{"for": ["(211) twin boundary", "(114)[1-10] symmetric tilt boundary"], "about": "r²SCAN relaxations, from a learned potential's search, with the other methods as single points on those structures, scaled to their own lattices. They're at 0 K, with one guest in a small periodic cell. A guest is kept to its named sort of site, in the bulk too, though it may prefer another. In our tests on 6 cases in conducting compounds, twice the area moved the lowest segregation energy by 0.03 eV on average (3% of the mean size, and at most 0.05 eV), and the change in the work of separation by 0.02 eV on average (2% of the mean size, and at most 0.03 eV). Harder searches on other potentials found a form over 0.05 eV lower, in the bulk or at the boundary, in 1 of 20 random cases, and on the faces in 1 of 20. The wider cells were of NiAl, RuAl and TiN, the searches were in those, ZrN and TaN, and neither had a silicide or an antisite. The perfect crystal's energy, from which a segregation energy counts, is corrected to a cell of 432 sites, by a method's own change there, or else by that of r²SCAN (or RPBE, for RPBE+D4). In MoSi2 and WSi2 a defect's energy can converge slowly with the cell's size. So a weak binding's sign may differ at a lower coverage. Too few measurements could be compared to pass or fail our segregation energies in conducting compounds. Against the only one, a loosely measured free energy in NiAl, r²SCAN bound the guest too strongly, by 438% of the measured size."}, {"for": ["(112)[1-10] symmetric tilt boundary"], "about": "r²SCAN relaxations, from a learned potential's search, with the other methods as single points on those structures, scaled to their own lattices. They're at 0 K, with one guest in a small periodic cell. A guest is kept to its named sort of site, in the bulk too, though it may prefer another. In our tests on 6 cases in conducting compounds, twice the area moved the lowest segregation energy by 0.03 eV on average (3% of the mean size, and at most 0.05 eV), and the change in the work of separation by 0.02 eV on average (2% of the mean size, and at most 0.03 eV). Harder searches on other potentials found a form over 0.05 eV lower, in the bulk or at the boundary, in 1 of 20 random cases, and on the faces in 1 of 20. The wider cells were of NiAl, RuAl and TiN, the searches were in those, ZrN and TaN, and neither had a silicide or an antisite. In MoSi2 and WSi2 a defect's energy can converge slowly with the cell's size. So a weak binding's sign may differ at a lower coverage. For Si sites at this twin the two cells' errors mostly cancel, so the perfect crystal's usual cell is kept. Too few measurements could be compared to pass or fail our segregation energies in conducting compounds. Against the only one, a loosely measured free energy in NiAl, r²SCAN bound the guest too strongly, by 438% of the measured size."}], "members": [{"member": "(211) twin boundary", "note": "In the perfect crystal's larger cell, r²SCAN's final single point has forces of up to 0.88 eV/Å, so that form may lie somewhat lower.", "r²SCAN": -2.06, "PBEsol": -2.46, "RPBE": -2.18}, {"member": "(112)[1-10] symmetric tilt boundary", "r²SCAN": -1.03, "PBEsol": -1.31, "RPBE": -1.16}, {"member": "(114)[1-10] symmetric tilt boundary", "note": "In the perfect crystal's larger cell, r²SCAN's final single point has forces of up to 0.88 eV/Å, so that form may lie somewhat lower.", "r²SCAN": -2.27, "PBEsol": -2.68, "RPBE": -2.37}], "agreement": {"margin": 0.05, "PBEsol against r²SCAN": {"on_each_member's_sign": {"agree": 3, "disagree": 0}, "on_each_pair's_order": {"agree": 3, "disagree": 0}, "mean_difference": -0.363, "mean_absolute_difference_as_percent_of_the_mean_size": 20.3, "mean_absolute_difference_in_changes_between_members_as_percent_of_their_mean_size": 10.5}, "RPBE against r²SCAN": {"on_each_member's_sign": {"agree": 3, "disagree": 0}, "on_each_pair's_order": {"agree": 3, "disagree": 0}, "mean_difference": -0.117, "mean_absolute_difference_as_percent_of_the_mean_size": 6.5, "mean_absolute_difference_in_changes_between_members_as_percent_of_their_mean_size": 2.4}}}, {"quantity": "change in the ideal work of separation, in eV for each guest, when the boundary is parted into two free faces, with the guest in its lowest form on or just under either face", "methods_and_checks": ["r²SCAN relaxations, from a learned potential's search, with the other methods as single points on those structures, scaled to their own lattices. They're at 0 K, with one guest in a small periodic cell. A guest is kept to its named sort of site, in the bulk too, though it may prefer another. In our tests on 6 cases in conducting compounds, twice the area moved the lowest segregation energy by 0.03 eV on average (3% of the mean size, and at most 0.05 eV), and the change in the work of separation by 0.02 eV on average (2% of the mean size, and at most 0.03 eV). Harder searches on other potentials found a form over 0.05 eV lower, in the bulk or at the boundary, in 1 of 20 random cases, and on the faces in 1 of 20. The wider cells were of NiAl, RuAl and TiN, the searches were in those, ZrN and TaN, and neither had a silicide or an antisite. Too few measurements could be compared to pass or fail our changes to cohesion in conducting compounds. r²SCAN had the right sign for 0 of 2 guests that mechanical tests find to strengthen NiAl's boundaries, or for 2 of 2 with the guest left where the cut finds it. No other compound was checked."], "members": [{"member": "(211) twin boundary", "note": "In the perfect crystal's larger cell, r²SCAN's final single point has forces of up to 0.88 eV/Å, so that form may lie somewhat lower.", "r²SCAN": 1.38, "PBEsol": 1.5, "RPBE": 1.34}, {"member": "(112)[1-10] symmetric tilt boundary", "r²SCAN": 0.63, "PBEsol": 0.69, "RPBE": 0.64}, {"member": "(114)[1-10] symmetric tilt boundary", "note": "In the perfect crystal's larger cell, r²SCAN's final single point has forces of up to 0.88 eV/Å, so that form may lie somewhat lower. ", "r²SCAN": 1.64, "PBEsol": 1.66, "RPBE": 1.56}], "agreement": {"margin": 0.05, "PBEsol against r²SCAN": {"on_each_member's_sign": {"agree": 3, "disagree": 0}, "on_each_pair's_order": {"agree": 3, "disagree": 0}, "mean_difference": 0.0667, "mean_absolute_difference_as_percent_of_the_mean_size": 5.5, "mean_absolute_difference_in_changes_between_members_as_percent_of_their_mean_size": 9.9}, "RPBE against r²SCAN": {"on_each_member's_sign": {"agree": 3, "disagree": 0}, "on_each_pair's_order": {"agree": 3, "disagree": 0}, "mean_difference": -0.0367, "mean_absolute_difference_as_percent_of_the_mean_size": 3.6, "mean_absolute_difference_in_changes_between_members_as_percent_of_their_mean_size": 8.9}}}]}